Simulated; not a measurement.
{"formula": "Y6In2N", "space_group": "Fm-3m", "property": "surface energy and work function", "of": {"face": "(1 0 0)", "terminations": ["Y4N, with Y2In2 at 2.43 Å beneath it as cut", "Y2In2, with Y4N at 2.43 Å beneath it as cut"]}, "method": {"name": "r²SCAN on a slab", "program": "dft", "known_error": "In our r²SCAN tests on four faces of Fe and Ni, work functions were 0.25 to 1.0 eV too low, and Fe's mean surface energy matched measurement; other magnets' are untested."}, "notes": ["The slab was started in the crystal's magnetic order, and no other was tried at the face.", "The surface stress is rough: in our test on one face of a metal, it went from 0.8 to 1.9 N/m with the mesh and the thickness.", "The slab's two sides differ, so its energy and stress are their means, and any pair of numbers is in the order of the terminations.", "The slab is bare and stoichiometric. A learned potential (PET-OMat) chose its cut and starting positions, from which r²SCAN relaxed it, with its middle held. A reconstruction may have been missed, and no other thickness was tried."], "caution": "The crystal's structure or ground state is in some doubt; see the notes after the results.", "values": {"mean_surface_energy_J_per_m2": 1.02, "work_function_eV": [3.09, 3.0], "mean_tensile_surface_stress_averaged_over_directions_N_per_m": 1.7, "outer_atoms_move_out_from_slab_middle_A": [{"Y": 0.17, "N": -0.08}, {"Y": 0.1, "In": -0.22}]}, "structure": {"cell": {"a": 9.72}, "sites": [["Y", "24e", 0.244, 0, 0], ["In", "8c", 0.25, 0.25, 0.25], ["N", "4a", 0, 0, 0]], "relaxed_in": "r²SCAN", "starting_structure": "a calculated one from the Alexandria database", "slab": {"atoms": 27, "thickness_A": 14.6, "surface_cell": {"a": 6.87, "b": 6.87, "gamma": 90.0}}}, "ground_state": {"method": "r²SCAN", "program": "dft", "energy_above_hull_meV_per_atom": 61, "magnetic_order": "ferromagnetic", "kind_of_order_is_decided_in_this_method": false}, "notes_on_the_results": {"notes": ["The cut breaks 16.9 Y–In (3.44 Å), 16.9 Y–Y (3.35 to 3.52 Å) and 2.1 Y–N (2.37 Å) bonds per nm², for the two new faces together.", "The remaining notes are on the crystal's structure and ground state.", "The magnetic order is undecided, since a rougher run with opposed spins, which are slight within the atomic spheres, ended near or below parallel spins and wasn't followed up. DFT often gives a metal weak moments that the real one lacks, so this one's may not be real."]}, "run_times": {"this_property": ["The learned potential PET-OMat, first guess at the structure, which DFT may not use (9 atoms): 11 s on 4 vCPUs (AMD EPYC).", "The learned potential PET-OMat, screening and relaxations of candidate slabs, 3 runs (at most 96 atoms): from 24 s (1 face) to 70 s (7 faces) on 16 vCPUs, summing to 2.2 min.", "r²SCAN relaxation in a fixed cell, 3 runs (spin-polarised, cell with vacuum): from 42 s (18 atoms, 36 k-points, 5 steps) to 3.2 min (27 atoms, 24 k-points, 6 steps) on 16 vCPUs (AMD EPYC), summing to 6.0 min.", "r²SCAN single point, 3 runs (spin-polarised, cell with vacuum): from 28 s (18 atoms, 64 k-points) to 2.8 min (27 atoms, 48 k-points) on 16 vCPUs (AMD EPYC), summing to 5.5 min.", "r²SCAN single point, 3 runs (9 atoms, spin-polarised): from 1.9 min (768 k-points) to 6.0 min (896 k-points) on 4 vCPUs, summing to 12 min.", "r²SCAN single point, 4 runs (spin-polarised): from 73 s (9 atoms, 896 k-points) to 2.2 min (27 atoms, 64 k-points, cell with vacuum) on 16 vCPUs (AMD EPYC), summing to 6.9 min.", "r²SCAN relaxation in a fixed cell (27 atoms, 36 k-points, spin-polarised, cell with vacuum, 5 steps): 2.3 min on 16 vCPUs (AMD EPYC).", "Together these used 7.0 vCPU-hours.", "These runs were for 4 cuts of its faces together."]}}